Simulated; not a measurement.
{"formula": "La8Ru3Ir2", "space_group": "C2/m", "property": "relaxed structure and formation energy", "method": {"name": "r²SCAN", "program": "our DFT code", "known_error": "On alloys and other crystals with few anions or none in our tests, it missed measured formation enthalpies by 0.05 eV per atom and volumes by 1.5% on average. Its competing phases and elements may have used any of our builds. Put on one zero, their energies agreed within 0.13 meV per atom in nine of ten, but about one magnetic run in fifty ended in another state."}, "notes": ["DFT took every step of the relaxation. No distortion of lower symmetry was looked for, except any that an order of spins or orbitals brings, so the crystal may be unstable against one.", "The values with spin–orbit coupling rest on a further run, with no atom moved. All the others leave it out. In our tests on six compounds, our DFT code and VASP differed by 0.01 eV per atom on average in the coupling's effect on the formation energy.", "The hull is built from a list of measured and predicted phases of these elements, in the same method. Most of those were relaxed by a learned potential and then loosely by DFT, which in a few left the potential's cell as it was.", "In our tests the cohesive energies of 22 transition metals missed by 0.4 eV per atom on average, and a compound carries its elements' errors in proportion.", "The states at the Fermi level are averaged over about 0.1 eV.", "A label such as La1 counts that element's sites, in the structure's order.", "The formation energy is relative to double hcp La, hcp Ru and fcc Ir."], "caution": "Some of these results are doubtful; see the notes after them.", "structure": {"cell": {"a": 12.92, "b": 8.536, "c": 7.092, "beta": 90.26}, "sites": [["La", "4i", 0.1115, 0, 0.3288], ["La", "4i", 0.3838, 0, 0.6599], ["La", "8j", 0.1285, 0.2492, 0.834], ["Ru", "2a", 0, 0, 0], ["Ru", "4h", 0, 0.2686, 0.5], ["Ir", "4i", 0.2467, 0, 0.9952]], "relaxed_in": "r²SCAN", "before_relaxation": {"source": "a calculated one from the Alexandria database", "space_group": "C2/m", "cell": {"a": 12.955, "b": 8.499, "c": 7.123, "beta": 90.18}, "sites": [["La", "4i", 0.1126, 0, 0.3319], ["La", "4i", 0.38, 0, 0.6612], ["La", "8j", 0.1269, 0.2509, 0.8346], ["Ru", "2a", 0, 0, 0], ["Ru", "4h", 0, 0.2676, 0.5], ["Ir", "4i", 0.2453, 0, 0.9962]]}}, "values": {"formation_energy_eV_per_atom": -0.436, "energy_above_hull_meV_per_atom": 36, "cohesive_energy_eV_per_atom": 5.4, "band_gap_eV": 0.0, "states_at_fermi_level_per_eV_per_atom": 0.34, "unenhanced_sommerfeld_coefficient_mJ_per_K2_per_mol_of_atoms": 0.79, "density_g_per_cm3": 7.64, "volume_Å3_per_atom": 30.08, "magnetic_order": "none", "formation_energy_with_spin_orbit_eV_per_atom": -0.42, "band_gap_with_spin_orbit_eV": 0.0, "states_at_fermi_level_with_spin_orbit_per_eV_per_atom": 0.34, "dimensions_of_bonding": 3, "is_polar": false, "nearest_neighbours_Å": {"La–Ru": 2.73, "La–Ir": 2.85}, "neighbours": {"La1": "3 Ru (1 at 2.74 and 2 at 2.97 Å), 1 Ir at 2.95 Å and 1 La at 3.78 Å", "La2": "2 Ru at 2.73 Å, 1 Ir at 2.97 Å and 12 La at 3.77 to 4.27 Å", "La3": "2 Ir at 2.85 and 2.94 Å, 2 Ru at 2.89 and 2.95 Å and 11 La at 3.92 to 4.25 Å", "Ru1": "6 La (2 at 2.74 and 4 at 2.95 Å) and 2 Ir at 3.19 Å", "Ru2": "6 La (2 at 2.73, 2 at 2.89 and 2 at 2.97 Å) [octahedron, angles 79 to 97°]", "Ir": "6 La at 2.85 to 2.97 Å and 1 Ru at 3.19 Å"}, "shortest_distances_of_other_pairs_Å": {"Ru–Ru": 3.95}, "lowest_mixture_of_other_formulas": [{"formula": "La5Ir3", "space_group": "P4/ncc", "share_of_atoms": 0.41, "formation_energy_eV_per_atom": -0.729, "structure_is_from": "the Materials Project"}, {"formula": "La2Ru", "space_group": "Pnma", "share_of_atoms": 0.385, "formation_energy_eV_per_atom": -0.319, "structure_is_from": "OQMD"}, {"formula": "LaRu", "space_group": "P6_3/mmc", "share_of_atoms": 0.205, "formation_energy_eV_per_atom": -0.244, "structure_is_from": "OQMD"}], "energy_above_that_mixture_meV_per_atom": 36, "lower_form_from_a_second_start": {"space_group": "C2/m", "cell": {"a": 13.231, "b": 8.287, "c": 7.093, "beta": 92.13}, "sites": [["La", "4i", 0.1064, 0, 0.3294], ["La", "4i", 0.3703, 0, 0.6752], ["La", "8j", 0.126, 0.2584, 0.8281], ["Ru", "2a", 0, 0, 0], ["Ru", "4h", 0, 0.3196, 0.5], ["Ir", "4i", 0.2391, 0, 0.9991]]}}, "notes_on_the_results": {"notes": ["Started from a learned potential's guess instead, DFT relaxes the crystal into another form, with space group C2/m and 29.89 Å³ per atom, which is 9 meV per atom lower.", "Neighbours in that form: La1 has 3 Ru (1 at 2.68 and 2 at 3.25 Å), 1 Ir at 2.98 Å and 3 La (1 at 3.78 and 2 at 3.88 Å). La2 has 2 Ru at 2.62 Å (69° apart) and 1 Ir at 2.93 Å. La3 has 2 Ir at 2.86 and 2.92 Å, 2 Ru at 2.86 and 3.00 Å and 11 La at 3.88 to 4.25 Å. Ru1 has 6 La (2 at 2.68 and 4 at 3.00 Å) and 2 Ir at 3.16 Å. Ru2 has 6 La (2 at 2.62, 2 at 2.86 and 2 at 3.25 Å) and 1 Ru at 2.99 Å. Ir has 6 La at 2.86 to 2.98 Å and 1 Ru at 3.16 Å.", "The other values and the later notes are of the crystal, and not of that form.", "Another structure of this formula, one from Alexandria in space group C2/m too but with its atoms arranged differently, lies 8 meV per atom below the crystal. That structure has a formation energy of −0.444 eV per atom and 29.9 Å³ per atom, and is listed with 13 atoms in its primitive cell. On its own mesh of k-points, that structure's gap is zero in r²SCAN.", "No lower state came from starting with parallel spins."]}, "run_times": {"relaxation_and_ground_state": ["The learned potential PET-MAD, first guess at the structure, which DFT may not use (13 atoms): 15 s on 4 vCPUs (AMD EPYC).", "Our DFT code, r²SCAN single point, 4 runs (13 atoms): from 18 s (80 k-points, light settings) to 47 s (30 k-points, spin-polarised) on 4 vCPUs (AMD EPYC), summing to 2.1 min.", "Our DFT code, r²SCAN single point, 6 runs (13 atoms): from 14 s (80 k-points, spin-polarised, light settings) to 22 s (90 k-points, spin-polarised, light settings) on 16 vCPUs (AMD EPYC), summing to 1.9 min.", "Our DFT code, r²SCAN relaxation, 3 runs (13 atoms): from 13 s (48 k-points, 5 steps) to 25 s (96 k-points, 7 steps) on 16 vCPUs (AMD EPYC), summing to 59 s.", "Our DFT code, r²SCAN single point with band energies (13 atoms, 120 k-points, bands at 179 k-points): 40 s on 16 vCPUs (AMD EPYC).", "Our DFT code, r²SCAN single point with density of states (13 atoms, 50 k-points, 400-point k-mesh for the density of states): 22 s on 16 vCPUs (AMD EPYC).", "Our DFT code, r²SCAN+SOC single point with density of states (13 atoms, 50 k-points, 400-point k-mesh for the density of states): 67 s on 16 vCPUs (AMD EPYC).", "Together these used 89 vCPU-minutes."]}}